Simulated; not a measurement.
{"formula": "MnO2", "space_group": "R-3m", "property": "relaxed structure and formation energy", "method": {"name": "r²SCAN+U+rVV10 (U = 1.7 eV on Mn)", "program": "dft", "known_error": "On oxides and halides with a U in our tests, it missed measured formation enthalpies by 0.03 eV per atom and volumes by 2% on average. Its competing phases and elements may have used any of our builds. Put on one zero, their energies agreed within 0.13 meV per atom in nine of ten, but about one magnetic run in fifty ended in another state."}, "notes": ["A learned potential took the relaxation's first steps, and DFT finished it. No distortion of lower symmetry was looked for, except any that an order of spins or orbitals brings, so the crystal may be unstable against one.", "The hull is built from a list of measured and predicted phases of these elements, in the same method. Most of those were relaxed by a learned potential and then loosely by DFT, which in a few left the potential's cell as it was.", "The energies of the metals with a U, and of O₂, F₂ and Cl₂, each have a shift that is fitted to measured formation enthalpies.", "A label such as Mn1 counts that element's sites, in the structure's order.", "The formation energy is relative to Mn's fitted energy and O₂'s fitted energy.", "In our tests on oxides, the gap in r²SCAN with a U missed measured ones by 0.5 eV on average, and was about as often too wide as too narrow.", "r²SCAN+U+rVV10 can choose the wrong magnetic order, or give one to a crystal that really has none."], "caution": "Some of these results are doubtful; see the notes after them.", "structure": {"cell": {"a": 2.864, "c": 26.455}, "sites": [["Mn", "3a", 0, 0, 0], ["Mn", "3b", 0, 0, 0.5], ["O", "6c", 0, 0, 0.1309], ["O", "6c", 0, 0, 0.2976]], "relaxed_in": "r²SCAN+U+rVV10 (U = 1.7 eV on Mn)", "before_relaxation": {"source": "a calculated one from the Alexandria database", "space_group": "R-3m", "cell": {"a": 2.93, "c": 31.161}, "sites": [["Mn", "3a", 0, 0, 0], ["Mn", "3b", 0, 0, 0.5], ["O", "6c", 0, 0, 0.1359], ["O", "6c", 0, 0, 0.3026]]}}, "values": {"formation_energy_eV_per_atom": -1.777, "energy_above_hull_meV_per_atom": 72, "band_gap_eV": 2.12, "gap_is_direct": false, "least_direct_gap_eV": 2.3, "density_g_per_cm3": 4.61, "volume_Å3_per_atom": 10.44, "magnetic_order": "ferromagnetic", "kind_of_order_is_decided_in_this_method": true, "net_moment_μB_per_formula_unit": 3.0, "dimensions_of_bonding": 2, "is_polar": false, "nearest_neighbours_Å": {"Mn–O": 1.9}, "neighbours": {"Mn1": "6 O at 1.90 Å [MnO₆ octahedron, angles 83 to 97°]", "Mn2": "6 O at 1.90 Å [MnO₆ octahedron, angles 83 to 97°]", "O1": "3 Mn at 1.90 Å", "O2": "3 Mn at 1.90 Å"}, "shortest_distances_of_other_pairs_Å": {"Mn–Mn": 2.86}, "lowest_mixture_of_other_formulas": [{"formula": "Mn7O13", "space_group": "P-1", "share_of_atoms": 0.952, "formation_energy_eV_per_atom": -1.862, "structure_is_by_analogy": true}, {"formula": "O2", "share_of_atoms": 0.048}], "energy_above_that_mixture_meV_per_atom": -3}, "measured": ["Measured on MnO2 (β, P42/mnm): band gap 0.26 eV.", "Measured on MnO2 (pyrolusite, P42/mnm): band gap 0.25 eV.", "Measured on MnO2 (P42/mnm): band gap 0.26 eV (powder).", "Measured on MnO2 (β): band gap 0.26 eV (thermal gap from intrinsic conduction, intrinsic conductivity vs temperature).", "Measured on MnO2 (phase not stated): density 4.9 g/cm³ (298 K).", "Measured on MnO2 (pyrolusite, rutile type, P42/mnm): density 5.234 g/cm³ (298 K, X-ray density).", "Measured on MnO2 (phase not stated): density 5026 kg/m³ (298 K).", "Measured on MnO2 (Braunstein): formation enthalpy -1.8 eV/atom (298 K).", "Measured on MnO2 (TiO2 type): formation enthalpy -520 kJ/mol.", "Measured on MnO2 (pyrolusite, P42/mnm): formation enthalpy -124.2 kcal/mol (298 K).", "Measured on MnO2 (P42/mnm): volume 9.25 Å³/atom (diffraction).", "Measured on MnO2 (P42/mnm): volume 9.24 Å³/atom (diffraction)."], "notes_on_the_results": {"notes": ["Through its 6 O, each Mn shares edges with 6 Mn.", "The strongest bonds, judged by their lengths, form layers, and the shortest contact between those is O–O at 3.01 Å.", "The crystal lies 72 meV per atom above another structure of this formula, a measured one (COD 1514234) in space group P4_2/mnm. That structure has a formation energy of −1.849 eV per atom and 9.2 Å³ per atom, and is listed with 6 atoms in its primitive cell. On its own mesh of k-points, that structure's gap is 0.7 eV in r²SCAN+U+rVV10 (a full calculation may find another magnetic order, and a gap that differs by about 1 eV).", "The gap depends on the magnetic order: on the k-points of the final runs in r²SCAN+U+rVV10, an order with opposed spins at +1.6 meV per Mn has a gap about 0.3 eV wider than the given order's.", "Occupations of the d shells' natural orbitals, out of 1 for each spin, with U = 1.7 eV on Mn: Mn1, majority 0.99 × 3, 0.51 × 2 and minority 0.32 × 2, 0.11 × 2, 0.10; Mn2, majority 0.99 × 3, 0.51 × 2 and minority 0.32 × 2, 0.11 × 3.", "The band gap is indirect, from a point near k = (0, 0.14, 0.25) to a point near k = (0, 0.3, 0.02). Both edges of the gap belong to the majority spin. The least direct gap within one spin lies at a point near k = (0, 0.26, 0.16). Here k is in the reciprocal axes of the conventional cell."]}, "run_times": {"relaxation_and_ground_state": ["The learned potential PET-OMat, first guess at the structure, which DFT may not use (6 atoms): 6 s on 4 vCPUs (AMD EPYC).", "r²SCAN+U+rVV10 single point, 12 runs: from 5 s (6 atoms, 128 k-points, light settings) to 12 s (12 atoms, 64 k-points, spin-polarised, light settings) on 4 vCPUs (Intel Xeon), summing to 1.8 min.", "r²SCAN+U+rVV10 single point, 6 runs (spin-polarised, light settings): from 3 s (12 atoms, 256 k-points) to 20 s (24 atoms, 64 k-points) on 16 vCPUs, summing to 63 s.", "r²SCAN+U+rVV10 relaxation, 2 runs (6 atoms, 128 k-points, spin-polarised): 9 s (2 steps) and 19 s (9 steps) on 4 vCPUs (Intel Xeon).", "r²SCAN+U+rVV10 relaxation, 4 runs (spin-polarised): from 3 s (6 atoms, 722 k-points, 2 steps) to 12 s (6 atoms, 722 k-points, 6 steps) on 16 vCPUs, summing to 30 s.", "r²SCAN+U+rVV10 single point with band energies, 2 runs (6 atoms, 722 k-points, spin-polarised): 14 s (bands at 23 k-points) and 18 s (bands at 91 k-points) on 4 vCPUs (Intel Xeon).", "Together these used 36 vCPU-minutes."]}}